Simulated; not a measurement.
{"formula": "HfAu3", "space_group": "I4/mmm", "property": "relaxed structure and formation energy", "method": {"name": "r²SCAN", "program": "our DFT code", "known_error": "On alloys and other crystals with few anions or none in our tests, it missed measured formation enthalpies by 0.05 eV per atom and volumes by 1.5% on average. Its competing phases and elements may have used any of our builds. Put on one zero, their energies agreed within 0.13 meV per atom in nine of ten, but about one magnetic run in fifty ended in another state."}, "notes": ["A learned potential took the relaxation's first steps, and DFT finished it. No distortion of lower symmetry was looked for, except any that an order of spins or orbitals brings, so the crystal may be unstable against one.", "The values with spin–orbit coupling rest on a further run, with no atom moved. All the others leave it out. In our tests on six compounds, our DFT code and VASP differed by 0.01 eV per atom on average in the coupling's effect on the formation energy.", "The hull is built from a list of measured and predicted phases of these elements, in the same method. Most of those were relaxed by a learned potential and then loosely by DFT, which in a few left the potential's cell as it was.", "In our tests the cohesive energies of 22 transition metals missed by 0.4 eV per atom on average, and a compound carries its elements' errors in proportion.", "The states at the Fermi level are averaged over about 0.1 eV.", "A label such as Au1 counts that element's sites, in the structure's order.", "The formation energy is relative to hcp Hf and fcc Au."], "values": {"formation_energy_eV_per_atom": -0.448, "energy_above_hull_meV_per_atom": 57, "cohesive_energy_eV_per_atom": 4.61, "band_gap_eV": 0.0, "states_at_fermi_level_per_eV_per_atom": 0.43, "unenhanced_sommerfeld_coefficient_mJ_per_K2_per_mol_of_atoms": 1.02, "density_g_per_cm3": 17.71, "volume_Å3_per_atom": 18.04, "magnetic_order": "none", "formation_energy_with_spin_orbit_eV_per_atom": -0.473, "band_gap_with_spin_orbit_eV": 0.0, "states_at_fermi_level_with_spin_orbit_per_eV_per_atom": 0.45, "dimensions_of_bonding": 3, "is_polar": false, "nearest_neighbours_Å": {"Au–Au": 2.9, "Hf–Au": 2.9}, "neighbours": {"Hf": "12 Au (8 at 2.90 and 4 at 3.06 Å) [cuboctahedron]", "Au1": "8 Au at 2.90 Å and 4 Hf at 3.06 Å [cuboctahedron]", "Au2": "4 Hf at 2.90 Å and 8 Au (4 at 2.90 and 4 at 3.06 Å) [cuboctahedron]"}, "lowest_mixture_of_other_formulas": [{"formula": "HfAu4", "space_group": "Pnma", "share_of_atoms": 0.625, "formation_energy_eV_per_atom": -0.433, "structure_is_by_analogy": true}, {"formula": "HfAu2", "space_group": "I4/mmm", "share_of_atoms": 0.375, "formation_energy_eV_per_atom": -0.596, "structure_is_from": "the Materials Project"}], "energy_above_that_mixture_meV_per_atom": 47}, "structure": {"cell": {"a": 4.323, "c": 7.722}, "sites": [["Hf", "2a", 0, 0, 0], ["Au", "2b", 0, 0, 0.5], ["Au", "4d", 0, 0.5, 0.25]], "relaxed_in": "r²SCAN", "before_relaxation": {"source": "a calculated one from the Alexandria database", "space_group": "I4/mmm", "cell": {"a": 4.315, "c": 7.938}, "sites": [["Hf", "2a", 0, 0, 0], ["Au", "2b", 0, 0, 0.5], ["Au", "4d", 0, 0.5, 0.25]]}}, "notes_on_the_results": {"notes": ["The crystal lies 57 meV per atom above another structure of this formula, one from the Materials Project in space group Pmmn. That structure has a formation energy of −0.505 eV per atom and 18.0 Å³ per atom, and is listed with 8 atoms in its primitive cell. On its own mesh of k-points, that structure's gap is zero in r²SCAN. The Materials Project or the COD lists a sample in that space group.", "No lower state came from starting with parallel or opposed spins."]}, "run_times": {"relaxation_and_ground_state": ["The learned potential PET-MAD, first guess at the structure, which DFT may not use (4 atoms): 12 s on 4 vCPUs (AMD EPYC).", "Our DFT code, r²SCAN single point, 9 runs: from 3 s (4 atoms, 8×8×8 k-mesh, light settings) to 27 s (8 atoms, 256 k-points, spin-polarised, light settings) on 4 vCPUs, summing to 95 s.", "Our DFT code, r²SCAN relaxation (4 atoms, 600 k-points, 6 steps): 7 s on 4 vCPUs (AMD EPYC).", "Our DFT code, r²SCAN relaxation (4 atoms, 15×15×15 k-mesh, 4 steps): 10 s on 16 vCPUs (AMD EPYC).", "Our DFT code, r²SCAN single point with band energies (4 atoms, 600 k-points, bands at 307 k-points): 16 s on 4 vCPUs (AMD EPYC).", "Our DFT code, r²SCAN single point with density of states (4 atoms, 2,025 k-points): 16 s on 4 vCPUs (AMD EPYC).", "Our DFT code, r²SCAN+SOC single point with density of states (4 atoms, 2,025 k-points): 13 s on 16 vCPUs (AMD EPYC).", "Together these used 16 vCPU-minutes."]}}